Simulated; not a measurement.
{"formula": "Sc5ZrIn2", "space_group": "Pbam", "property": "magnetic ground state among collinear orders", "method": {"name": "r²SCAN", "program": "dft", "known_error": "On metals with no moment on V to Ni or in an f shell in our tests, it told rightly whether a magnet has a net moment or is an antiferromagnet in 4 of 7, gave moments to 7 of 18 that have no magnetic order, and made weak magnets' moments several times too large. Its competing phases and elements may have used any of our builds. Put on one zero, their energies agreed within 0.13 meV per atom in nine of ten, but about one magnetic run in fifty ended in another state."}, "notes": ["The moments are spins alone, and a site's is that within a sphere whose radius is about 0.4 of its atom's shortest bond.", "A label such as Sc1 counts that element's sites, in the structure's order.", "The polarisation is averaged over about 0.1 eV.", "r²SCAN can give a metal moments that are too large, or that the real one lacks, and can choose the wrong order."], "caution": "Some of these results are doubtful; see the notes after them.", "values": {"magnetic_order": "ferromagnetic", "kind_of_order_is_decided_in_this_method": true, "net_moment_μB_per_formula_unit": 4.36, "magnetisation_T": 0.28, "site_moments_μB": {"Sc1": 0.48, "Sc2": 0.49, "Sc3": 0.48, "Zr": 0.79, "In": -0.07}, "spin_polarisation_at_fermi_level_percent": 44, "list_of_orders": [{"order": "parallel spins", "energy_meV_per_magnetic_atom": 0}, {"order": "spins opposed in all of the Sc3–Sc3 pairs at 4.50 Å and none at 4.54 Å (0.5 μB on only 2/5 of the Sc and no moment on Zr)", "energy_meV_per_magnetic_atom": 19.2}, {"order": "spins opposed in none of the Sc3–Zr pairs at 3.18 Å, none of the Sc3–Sc3 pairs at 4.50 Å and 2/3 at 4.54 Å (0.3 to 0.6 μB on only 3/5 of the Sc)", "energy_meV_per_magnetic_atom": 19.3}]}, "structure": {"cell": {"a": 6.399, "b": 12.804, "c": 4.504}, "sites": [["Sc", "2a", 0, 0, 0], ["Sc", "4g", -0.0011, 0.2494, 0], ["Sc", "4h", 0.2475, 0.624, 0.5], ["Zr", "2c", 0, 0.5, 0], ["In", "4h", 0.2484, 0.8744, 0.5]], "relaxed_in": "r²SCAN", "starting_structure": "a calculated one from the Alexandria database"}, "ground_state": {"method": "r²SCAN", "program": "dft", "energy_above_hull_meV_per_atom": 32}, "notes_on_the_results": {"notes": ["By their coarse meshes of k-points, the list's energies can be several meV off.", "This is the lowest state found from 39 collinear starts. The list's distances and energies, per Sc or Zr atom, are from rougher runs with fewer k-points, on the structure relaxed from parallel spins. With the two compared states relaxed and with the full k-points, the best other state (spins opposed in half of the Sc3–Zr pairs at 3.18 Å, all of Sc3–Sc3 at 4.50 Å and none at 4.54 Å) lies 15.9 meV per Sc or Zr atom higher. The list leaves out further states, from +28 up."]}}